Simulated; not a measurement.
{"formula": "Sr3BiMn2Ti2O12", "space_group": "C2/m", "property": "band gap", "method": {"name": "HSE06, without phonons or spin–orbit coupling, but for the values that name the coupling", "program": "dft", "known_error": "In our tests on 44 magnetic insulators of 3d metals, HSE06 missed the measured gap, mostly an edge of absorption, by 0.7 eV on average, and was usually too wide."}, "notes": ["Whether the gap is direct is judged in the zone of the magnetic cell, which is twice as large as the crystal's primitive cell and folds its bands.", "That is with the moments along c, and is only an estimate, since a magnet's band edges may be other states in the two methods.", "The remaining notes are on the crystal's structure and ground state.", "r²SCAN+U can choose the wrong magnetic order, or give one to a crystal that really has none."], "caution": "The crystal's structure or ground state is in some doubt; see the notes after the results.", "values": {"band_gap_eV": 1.88, "gap_type": "indirect", "least_direct_gap_eV": 1.94, "band_gap_with_spin_orbit_eV": 1.83, "sizes_of_the_largest_moments_within_atomic_spheres_μB": {"Mn": 2.98, "O": 0.13}}, "structure": {"cell": {"a": 9.609, "b": 5.442, "c": 9.563, "beta": 110.92}, "sites": [["Sr", "2a", 0, 0, 0], ["Sr", "4i", 0.2463, 0, 0.7445], ["Bi", "2d", 0, 0.5, 0.5], ["Mn", "4i", 0.1277, 0, 0.3764], ["Ti", "4i", 0.378, 0, 0.1262], ["O", "2b", 0, 0.5, 0], ["O", "2c", 0, 0, 0.5], ["O", "4e", 0.25, 0.25, 0], ["O", "4f", 0.25, 0.25, 0.5], ["O", "4i", 0.2699, 0, 0.2605], ["O", "8j", 0.0087, 0.2468, 0.2524]], "relaxed_in": "r²SCAN+U (U = 1.7 eV on Mn and 1.4 eV on Ti)", "starting_structure": "a calculated one from the Materials Project"}, "ground_state": {"method": "r²SCAN+U", "program": "dft", "energy_above_hull_meV_per_atom": 45, "band_gap_eV": 1.24, "band_gap_with_spin_orbit_eV": 1.2, "magnetic_order": "antiferromagnetic"}, "notes_on_the_results": {"notes": ["The gap with spin–orbit coupling is HSE06's, less the 0.05 eV that the coupling takes from the gap in r²SCAN+U on this structure.", "The remaining notes are on the crystal's structure and ground state.", "The crystal's relaxation began in space group R-3m with 20 atoms in the primitive cell, and didn't keep that symmetry.", "Against the structure on which the magnetic orders were first compared, the lowest one's relaxation strains the crystal by up to 1.8% and shifts atoms by up to 0.15 Å."]}, "run_times": {"this_property": ["HSE06 single point with band energies (40 atoms, 16 k-points, bands at 5 k-points, spin-polarised): 1.8 min on 32 vCPUs (Intel Xeon)."]}}